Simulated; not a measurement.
{"formula": "As2Se3", "space_group": "P-1", "property": "point defect", "of": {"defect": "V on As's site", "site": ["As", "2i", 0.1786, 0.8173, 0.3373]}, "method": {"name": "r²SCAN+rVV10 supercell at one k-point, searched from several starting structures in PBEsol, corrected for its size, and set against HSE06's band edges", "program": "VASP 6.6.1, with our DFT code for the band edges and the permittivity, and pydefect 0.10.1 for the correction", "known_error": "Twenty-nine levels of Ti to Cu, nearly all in tetrahedral semiconductors, were 0.2 eV from measured ones on average, but both in gaps of over 3.5 eV were 0.8 too high; formation energies were 0.5 eV off for Schottky and Frenkel pairs, nearly all in halides, and a like calculation of neutral oxygen vacancies was 0.8 eV off."}, "notes": ["Only the nearest neighbours are listed, so longer bonds may be left out.", "The remaining notes are on the crystal's structure and ground state.", "The gap in r²SCAN+rVV10 is typically 20 to 30% too narrow, by our tests."], "caution": "Some of these results are doubtful; see the notes after them.", "values": {"stable_charges": null, "transition_levels": null, "formation_energy_with_fermi_level_at_valence_band_top_eV": null, "formation_energy_with_fermi_level_in_mid_gap_eV": null}, "structure": {"cell": {"a": 6.063, "b": 9.103, "c": 10.547, "alpha": 102.12, "beta": 102.63, "gamma": 89.73}, "sites": [["As", "2i", 0.0573, 0.1292, 0.1643], ["As", "2i", 0.1786, 0.8173, 0.3373], ["As", "2i", 0.3925, 0.6878, 0.6667], ["As", "2i", 0.3942, 0.3701, 0.8275], ["Se", "2i", 0.0545, 0.2848, 0.8804], ["Se", "2i", 0.0854, 0.0779, 0.3829], ["Se", "2i", 0.2316, 0.3792, 0.2438], ["Se", "2i", 0.2604, 0.4275, 0.6104], ["Se", "2i", 0.3219, 0.7824, 0.8853], ["Se", "2i", 0.4955, 0.881, 0.2551]], "relaxed_in": "r²SCAN+rVV10", "starting_structure": "a guess, made by putting other elements into another crystal's structure, and relaxing or resizing it with learned potentials"}, "ground_state": {"method": "r²SCAN+rVV10", "program": "our DFT code", "energy_above_hull_meV_per_atom": 21, "magnetic_order": "none"}, "notes_on_the_results": {"notes": ["Charges from +2 to −4 were calculated, in a supercell of 60 atoms whose images lie 11.0 Å apart. There, at one mean-value k-point, away from Γ, VASP relaxed 36 defect structures with PBEsol, and then, with r²SCAN+rVV10, the best at each charge that the defect held. A relaxation stops, often at its first step in the second functional, once it is predicted to gain under 4 meV more in the first or 8 meV in the second, and that gain is counted. One that runs out of steps may have up to 50 meV left. The size correction (after Kumagai and Oba) uses a static permittivity of 7.2 to 10.2 by axis. Of two sites it is on the one that is lowest at a charge of +2, by 0.19 eV in PBEsol. Its other charges were started only there, and on another site its levels may differ. Of the four sites that As has, only three were calculated.", "The band edges are HSE06's, by our DFT code, 1.9 eV apart. Aligned by the mean electrostatic potential, HSE06's valence-band top lies 0.22 eV below r²SCAN+rVV10's, and its conduction-band bottom 0.27 eV above r²SCAN+rVV10's, whose gap is 1.41 eV with the supercell's settings. Unless it is said below, a deep level stays put while those edges move, so its depth changes by that edge's shift.", "The defect's levels aren't settled, since at a charge of −1, −3 and −4 the whole cell rearranged. Started from the same rearrangement, the perfect supercell gains nothing that matters in PBEsol, so the rearrangement is the defect's own, and reaches too far for this cell.", "The study goes on without counting those runs of the defect, so none of the numbers below is settled. That leaves no calculated state at a charge of −1, −3 and −4, though one there may be stable. It may lie far lower, so any formation energy below may be far too high, and any charge beyond those that were calculated is a guess. As the Fermi level rises through the gap, the defect's charge goes from +1 to 0, then −2. (+1/0) lies 0.15 eV above the valence-band top and 1.76 eV below the conduction-band bottom. (0/−2) isn't settled: at a charge of −1, a state that holds its hole may be missing. Whatever that state's energy, the charges 0 and −2 cross 1.50 eV above the valence-band top and 0.40 eV below the conduction-band bottom. The charge of 0 may not be stable at all, since the state at a charge of −1 may lie lower.", "At a charge of +1, with one unpaired electron and 70% of the atoms' spin on one V, it has 5 Se at 2.31 to 2.71 Å, where As had 3 Se at 2.41 Å, and lies 1.4 Å off the site, and one Se atom has moved 1.4 Å towards the defect's site. At a charge of 0, with two unpaired electrons and 82% of the atoms' spin on one V, it has 5 Se at 2.34 to 2.73 Å, where As had 3 Se at 2.41 Å, and lies 1.4 Å off the site, and 2 Se atoms have moved 1.0 to 1.2 Å off their sites. At a charge of −2, it has 4 Se at 2.19 to 2.39 Å and 1 As at 2.65 Å, where As had 3 Se at 2.41 Å, and lies 0.3 Å off the site, and one Se atom has moved 2.0 Å towards the defect's site.", "Formation energy, not settled: 1.83 eV with the Fermi level in mid-gap (1.68 eV at the valence-band top and 1.03 eV at the conduction-band bottom), under the conditions of growth that favour the defect most, with chemical potentials, counted from the elements at 0 K, of −2.34 eV for V and −0.07 eV for As, in equilibrium with solid As₄Se₄ from the Materials Project and solid V₅Se₈ from the Materials Project.", "At a charge of −1, −2, −3 and −4 at least one starting structure didn't settle, or rearranged the whole cell, and is left out. It didn't settle on every site, so a lower one may have been missed. Where V has a partly filled d or f shell, its levels are less sure, since r²SCAN misplaces such a shell.", "These further numbers aren't settled. States at a charge of −1, −3 and −4 aren't counted, since the whole cell rearranged. If they are counted, then by r²SCAN+rVV10's own states, at +2, +1, 0, −1, −2, −3 and −4, (0/−1) lies 0.71 eV below the conduction-band bottom, (−1/−3) lies 0.15 eV below the conduction-band bottom, the metastable (−1/−2) lies 0.09 eV below the conduction-band bottom and the uncounted state at a charge of −4 misses being stable by 1.01 eV.", "The remaining notes are on the crystal's structure and ground state.", "The crystal lies 21 meV per atom above another structure of this formula, a measured one (COD 9011471) in space group P2_1/c."]}, "run_times": {"this_property": ["Our DFT code, r²SCAN single point (20 atoms, 24 k-points): 25 s on 4 vCPUs (AMD EPYC).", "Our DFT code, r²SCAN single point (20 atoms, 72 k-points): 20 s on 16 vCPUs (AMD EPYC).", "Our DFT code, r²SCAN single point with band energies, 3 runs (20 atoms, 24 k-points): from 15 s (bands at 15 k-points) to 26 s (bands at 84 k-points) on 16 vCPUs (AMD EPYC), summing to 61 s.", "Our DFT code, HSE06 single point with band energies (20 atoms, 30 k-points, bands at 4 k-points): 6.8 min on 32 vCPUs (Intel Xeon).", "Our DFT code, r²SCAN single point with band energies (20 atoms, 45 k-points, bands at 4 k-points): 17 s on 16 vCPUs (Intel Xeon).", "Our DFT code, r²SCAN DFPT Γ-point phonons, permittivity and Born charges with their ground state (20 atoms, 36 k-points, further k-points of its own for the field's response): 4.5 min on 16 vCPUs (Intel Xeon).", "pydefect, finite-size charge corrections, 35 runs: 2 to 4 s each on 4 vCPUs (AMD EPYC), summing to 91 s.", "Its runs, timed or not, include those on the perfect crystal, and any on an element, but not those behind its hull of competing phases."]}}